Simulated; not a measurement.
{"formula": "Sc4HfRu5", "space_group": "P4/mmm", "property": "Mössbauer parameters", "of": {"nucleus": "99Ru"}, "method": {"name": "r²SCAN", "program": "dft", "known_error": "In our tests its isomer shifts missed 11 measured ones by 0.06 mm/s on average, of a range of 1.9."}, "notes": ["The parameters are for atoms at rest. Velocities are for the γ ray of 89.4 keV. The coupling is eQVzz, for the excited level's tabulated quadrupole moment Q of +231 mb (Stone, IAEA, INDC(NDS)-0833, 2021). A site's number counts its element's sites in the structure's order.", "The isomer shift is against Ru metal, from the density at the nucleus by a straight line that is fitted to the measured shifts of 11 sites. Four of those are complex ions, which we calculated in salts of our own choice. We haven't compared this nucleus's calculated couplings with measured ones.", "Spin–orbit coupling is left out, which can move the gradients at and beside Hf. In our tests it moved some heavy elements' by next to nothing, and Bi's in Bi₂Se₃ by over half."], "values": {"sites": {"Ru1": {"isomer_shift_mm_per_s": -0.12, "quadrupole_coupling_mm_per_s": -0.04, "Vzz_1e21_V_per_m2": -0.57, "asymmetry": 0, "Vzz_axis": "along c"}, "Ru2": {"isomer_shift_mm_per_s": -0.1, "quadrupole_coupling_mm_per_s": 0.09, "Vzz_1e21_V_per_m2": 1.12, "asymmetry": 0, "Vzz_axis": "along c"}, "Ru3": {"isomer_shift_mm_per_s": -0.12, "quadrupole_coupling_mm_per_s": -0.04, "Vzz_1e21_V_per_m2": -0.49, "asymmetry": 0, "Vzz_axis": "along c"}}, "mean_isomer_shift_mm_per_s": -0.11}, "structure": {"cell": {"a": 3.201, "c": 15.998}, "sites": [["Sc", "2g", 0, 0, 0.2021], ["Sc", "2g", 0, 0, 0.4005], ["Hf", "1a", 0, 0, 0], ["Ru", "1d", 0.5, 0.5, 0.5], ["Ru", "2h", 0.5, 0.5, 0.0982], ["Ru", "2h", 0.5, 0.5, 0.2999]], "relaxed_in": "r²SCAN", "starting_structure": "a calculated one from the Alexandria database"}, "ground_state": {"method": "r²SCAN", "program": "dft", "energy_above_hull_meV_per_atom": 4, "magnetic_order": "none"}, "notes_on_the_results": {"notes": ["At Ru3, a coarser mesh of k-points changes the quadrupole coupling by 0.01 mm/s.", "By Löwdin's projections, Ru1's d orbitals hold 7.63 electrons, and dxy + dx²−y² − (dxz + dyz)/2 − dz² is −0.01, with z along the axis of Vzz; Ru2's d orbitals hold 7.52 electrons, and dxy + dx²−y² − (dxz + dyz)/2 − dz² is 0.00, with z along the axis of Vzz; Ru3's d orbitals hold 7.63 electrons, and dxy + dx²−y² − (dxz + dyz)/2 − dz² is 0.00, with z along the axis of Vzz. These counts move charge from anions to cations, so they compare only between sites with like neighbours, and to about 0.03 electron. A positive imbalance makes Vzz more positive, but uneven p orbitals, which aren't counted, often outweigh it."]}, "run_times": {"this_property": ["r²SCAN single point with electric field gradients (10 atoms, 2,400 k-points): 20 s on 16 vCPUs (AMD EPYC).", "r²SCAN single point with electric field gradients (10 atoms, 1,176 k-points): 40 s on 4 vCPUs (AMD EPYC).", "r²SCAN single point (10 atoms, 512 k-points): 31 s on 4 vCPUs (AMD EPYC).", "Together these used 10 vCPU-minutes."]}}